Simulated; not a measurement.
{"series": "the passivants of one O vacancy (at O221, a vacancy of O) in a stack of amorphous HfO₂ on amorphous InGa₃Zn₂O₈, by the passivant", "what_changes": "the passivant", "about": "These values are gathered from the members' own records, and the series may have further members that aren't given here. A pair of members is compared in the methods that have both. The methods disagree on it if two put it in opposite orders, each by more than any stated margin, and it's otherwise too close to tell if one is within that margin. Signs are counted likewise. A percentage is null where the mean size is within the margin. Agreement between methods doesn't show that they're right.", "quantities": [{"quantity": "the binding energy against the free atoms or radicals, in eV, with the Fermi level at mid-gap in amorphous InGa₃Zn₂O₈", "methods_and_checks": ["Plane-wave PAW DFT, with waves that fade out about a cutoff of 510 eV and end at 561, the one k-point (¼, ¼, ¼) and 0.01 eV of Gaussian smearing. The meta-GGA r²SCAN and the screened hybrid HSE06 each relaxed all the atoms, at a fixed lattice. The learned potential PET-MAD proposed the forms. Each defect is in its lowest held charge, and a group such as OH is whole unless a note says otherwise. A layer's band edges are calculated apart, in the same functional on a k-mesh, and lined up by the potential at its inner atoms. They are the bulk material's, and lack a thin layer's confinement, though a monolayer's are those of the lone sheet. A crystal's have r²SCAN's shift from spin–orbit coupling, which nothing else has, and a glass's lie in the tails of its bands. Against 10 measured activation energies of H₂'s reaction with dangling bonds and of the H's loss, with zero-point terms, HSE06 was 0.35 eV off on average (16% of their size). That missed our marks, but beat predicting no change between like cases. The others' mean misses were: HISS 0.36 eV (17%), r²SCAN 0.39 eV (18%). At the Si and Ge of a channel, its barriers counted from H₂ in the gas were on average 0.33 eV too low (21%), and its energies to free an H atom 0.48 eV too high (18%). Some of the measured barriers count from H₂ dissolved in the oxide, which could move that first error by 0.1 eV (6%) either way. Those are all in Si, SiGe, SiC or SiO₂, and no other material's, passivant's or step's energy was checked. r²SCAN's anharmonic X–H stretches were on average 2.6% from 12 measured ones, some of them on free surfaces. That failed our check, as it did no better between like cases than predicting no change. Against 10 measured levels of dangling bonds at Si and SiC under SiO₂, HSE06 was 0.58 eV off on average (28% of the gap). That failed our check, as it did no better between like cases than predicting no change. On Si its +1/0 levels were on average 0.31 eV too low (28%), and its 0/−1 levels 0.13 eV too high (12%). On SiC those of a C adatom over a second-layer C, which may not be the measured centre, were 2.01 eV too high (62%). Against 46 measured levels of main-group defects in bulk crystals, placed in the middle of such stacks' channels, HSE06 gave a value for 43, and was 0.13 eV off on average (7% of the gap). That missed our marks, but beat predicting no change between like cases. Against 24 measured levels of transition metals placed likewise, HSE06 was 0.18 eV off on average (13% of the gap). That passed our check. Against 9 measured levels in insulators, which are less surely assigned, HSE06 gave a value for 7, and was 0.54 eV off on average (8% of the insulator's calculated gap), mostly too low. That missed our marks, but beat predicting no change between like cases. Against 36 measured valence offsets at insulators, HSE06 was 0.73 eV off on average (36% of their size), mostly too low. That missed our marks, but beat predicting no change between like cases. HSE06's isotropic hyperfine couplings were a median of 22% from 9 measured ones. That missed our marks, but beat predicting no change between like cases."], "members": [{"member": "2 F", "note": "At mid-gap HSE06 has the charge +2 when bare, and 0 with the passivant.", "HSE06": 6.07, "HISS": 6.27, "r²SCAN": 7.3}, {"member": "2 H", "note": "At mid-gap HSE06 has the charge +2 when bare, and +4 with the passivant. In HSE06's charge +4 the passivant has left the vacancy's neighbours, and bonds only to O131 and O248. That charge's energies and levels are those of the open vacancy with the passivant beside it. In HSE06's charge +3 the passivant has left the vacancy's neighbours, and bonds only to O131 and O202. That charge's energies and levels are those of the open vacancy with the passivant beside it.", "HSE06": 8.22, "HISS": 8.48, "r²SCAN": 7.63}, {"member": "F", "note": "At mid-gap HSE06 has the charge +2 when bare, and +1 with the passivant.", "HSE06": 3.63, "HISS": 3.76, "r²SCAN": 4.23}, {"member": "H", "note": "At mid-gap HSE06 has the charge +2 when bare, and +3 with the passivant. In HSE06's charge +3 the passivant has left the vacancy's neighbours, and bonds only to O131. That charge's energies and levels are those of the open vacancy with the passivant beside it.", "HSE06": 4.31, "HISS": 4.47, "r²SCAN": 3.99}, {"member": "N", "note": "At mid-gap HSE06 has the charge +2 when bare, and +5 with the passivant. In HSE06's charge +2 and +1 the passivated vacancy has moved or spread, by the test that the bare one has. Such a charge's energies and levels include that rearrangement. With the passivant: In HSE06 these atoms have left their sites in the clean stack, by up to 2.6 Å: in charge +5, +4, +2 and +1, N261 and O131; in charge +3, N261. The energies and levels of such a charge include that rearrangement. With the passivant: In charge 0 the atoms ended in different forms in HSE06 and r²SCAN, so part of their difference is one of structure. "}]}, {"quantity": "the energy that passivation takes up, in eV, with atoms exchanged with their elements and the Fermi level at mid-gap in amorphous InGa₃Zn₂O₈", "methods_and_checks": ["Plane-wave PAW DFT, with waves that fade out about a cutoff of 510 eV and end at 561, the one k-point (¼, ¼, ¼) and 0.01 eV of Gaussian smearing. The meta-GGA r²SCAN and the screened hybrid HSE06 each relaxed all the atoms, at a fixed lattice. The learned potential PET-MAD proposed the forms. Each defect is in its lowest held charge, and a group such as OH is whole unless a note says otherwise. A layer's band edges are calculated apart, in the same functional on a k-mesh, and lined up by the potential at its inner atoms. They are the bulk material's, and lack a thin layer's confinement, though a monolayer's are those of the lone sheet. A crystal's have r²SCAN's shift from spin–orbit coupling, which nothing else has, and a glass's lie in the tails of its bands. Against 10 measured activation energies of H₂'s reaction with dangling bonds and of the H's loss, with zero-point terms, HSE06 was 0.35 eV off on average (16% of their size). That missed our marks, but beat predicting no change between like cases. The others' mean misses were: HISS 0.36 eV (17%), r²SCAN 0.39 eV (18%). At the Si and Ge of a channel, its barriers counted from H₂ in the gas were on average 0.33 eV too low (21%), and its energies to free an H atom 0.48 eV too high (18%). Some of the measured barriers count from H₂ dissolved in the oxide, which could move that first error by 0.1 eV (6%) either way. Those are all in Si, SiGe, SiC or SiO₂, and no other material's, passivant's or step's energy was checked. r²SCAN's anharmonic X–H stretches were on average 2.6% from 12 measured ones, some of them on free surfaces. That failed our check, as it did no better between like cases than predicting no change. Against 10 measured levels of dangling bonds at Si and SiC under SiO₂, HSE06 was 0.58 eV off on average (28% of the gap). That failed our check, as it did no better between like cases than predicting no change. On Si its +1/0 levels were on average 0.31 eV too low (28%), and its 0/−1 levels 0.13 eV too high (12%). On SiC those of a C adatom over a second-layer C, which may not be the measured centre, were 2.01 eV too high (62%). Against 46 measured levels of main-group defects in bulk crystals, placed in the middle of such stacks' channels, HSE06 gave a value for 43, and was 0.13 eV off on average (7% of the gap). That missed our marks, but beat predicting no change between like cases. Against 24 measured levels of transition metals placed likewise, HSE06 was 0.18 eV off on average (13% of the gap). That passed our check. Against 9 measured levels in insulators, which are less surely assigned, HSE06 gave a value for 7, and was 0.54 eV off on average (8% of the insulator's calculated gap), mostly too low. That missed our marks, but beat predicting no change between like cases. Against 36 measured valence offsets at insulators, HSE06 was 0.73 eV off on average (36% of their size), mostly too low. That missed our marks, but beat predicting no change between like cases. HSE06's isotropic hyperfine couplings were a median of 22% from 9 measured ones. That missed our marks, but beat predicting no change between like cases."], "members": [{"member": "2 F", "note": "At mid-gap HSE06 has the charge +2 when bare, and 0 with the passivant.", "HSE06": -4.52, "HISS": -4.98, "r²SCAN": -5.59}, {"member": "2 H", "note": "At mid-gap HSE06 has the charge +2 when bare, and +4 with the passivant. In HSE06's charge +4 the passivant has left the vacancy's neighbours, and bonds only to O131 and O248. That charge's energies and levels are those of the open vacancy with the passivant beside it. In HSE06's charge +3 the passivant has left the vacancy's neighbours, and bonds only to O131 and O202. That charge's energies and levels are those of the open vacancy with the passivant beside it.", "HSE06": -3.69, "HISS": -3.95, "r²SCAN": -2.97}, {"member": "F", "note": "At mid-gap HSE06 has the charge +2 when bare, and +1 with the passivant.", "HSE06": -2.85, "HISS": -3.12, "r²SCAN": -3.38}, {"member": "H", "note": "At mid-gap HSE06 has the charge +2 when bare, and +3 with the passivant. In HSE06's charge +3 the passivant has left the vacancy's neighbours, and bonds only to O131. That charge's energies and levels are those of the open vacancy with the passivant beside it.", "HSE06": -2.05, "HISS": -2.21, "r²SCAN": -1.66}, {"member": "N", "note": "At mid-gap HSE06 has the charge +2 when bare, and +5 with the passivant. In HSE06's charge +2 and +1 the passivated vacancy has moved or spread, by the test that the bare one has. Such a charge's energies and levels include that rearrangement. With the passivant: In HSE06 these atoms have left their sites in the clean stack, by up to 2.6 Å: in charge +5, +4, +2 and +1, N261 and O131; in charge +3, N261. The energies and levels of such a charge include that rearrangement. With the passivant: In charge 0 the atoms ended in different forms in HSE06 and r²SCAN, so part of their difference is one of structure. ", "HSE06": 0.4}]}, {"quantity": "the level +4/+3 with the passivant, in eV over the valence edge of amorphous InGa₃Zn₂O₈", "methods_and_checks": ["Plane-wave PAW DFT, with waves that fade out about a cutoff of 510 eV and end at 561, the one k-point (¼, ¼, ¼) and 0.01 eV of Gaussian smearing. The meta-GGA r²SCAN and the screened hybrid HSE06 each relaxed all the atoms, at a fixed lattice. The learned potential PET-MAD proposed the forms. Each defect is in its lowest held charge, and a group such as OH is whole unless a note says otherwise. A layer's band edges are calculated apart, in the same functional on a k-mesh, and lined up by the potential at its inner atoms. They are the bulk material's, and lack a thin layer's confinement, though a monolayer's are those of the lone sheet. A crystal's have r²SCAN's shift from spin–orbit coupling, which nothing else has, and a glass's lie in the tails of its bands. Against 10 measured activation energies of H₂'s reaction with dangling bonds and of the H's loss, with zero-point terms, HSE06 was 0.35 eV off on average (16% of their size). That missed our marks, but beat predicting no change between like cases. The others' mean misses were: HISS 0.36 eV (17%), r²SCAN 0.39 eV (18%). At the Si and Ge of a channel, its barriers counted from H₂ in the gas were on average 0.33 eV too low (21%), and its energies to free an H atom 0.48 eV too high (18%). Some of the measured barriers count from H₂ dissolved in the oxide, which could move that first error by 0.1 eV (6%) either way. Those are all in Si, SiGe, SiC or SiO₂, and no other material's, passivant's or step's energy was checked. r²SCAN's anharmonic X–H stretches were on average 2.6% from 12 measured ones, some of them on free surfaces. That failed our check, as it did no better between like cases than predicting no change. Against 10 measured levels of dangling bonds at Si and SiC under SiO₂, HSE06 was 0.58 eV off on average (28% of the gap). That failed our check, as it did no better between like cases than predicting no change. On Si its +1/0 levels were on average 0.31 eV too low (28%), and its 0/−1 levels 0.13 eV too high (12%). On SiC those of a C adatom over a second-layer C, which may not be the measured centre, were 2.01 eV too high (62%). Against 46 measured levels of main-group defects in bulk crystals, placed in the middle of such stacks' channels, HSE06 gave a value for 43, and was 0.13 eV off on average (7% of the gap). That missed our marks, but beat predicting no change between like cases. Against 24 measured levels of transition metals placed likewise, HSE06 was 0.18 eV off on average (13% of the gap). That passed our check. Against 9 measured levels in insulators, which are less surely assigned, HSE06 gave a value for 7, and was 0.54 eV off on average (8% of the insulator's calculated gap), mostly too low. That missed our marks, but beat predicting no change between like cases. Against 36 measured valence offsets at insulators, HSE06 was 0.73 eV off on average (36% of their size), mostly too low. That missed our marks, but beat predicting no change between like cases. HSE06's isotropic hyperfine couplings were a median of 22% from 9 measured ones. That missed our marks, but beat predicting no change between like cases."], "members": [{"member": "2 H", "note": "In HSE06 these two charges are never the lowest together. In HSE06's charge +4 the passivant has left the vacancy's neighbours, and bonds only to O131 and O248. That charge's energies and levels are those of the open vacancy with the passivant beside it. In HSE06's charge +3 the passivant has left the vacancy's neighbours, and bonds only to O131 and O202. That charge's energies and levels are those of the open vacancy with the passivant beside it.", "HSE06": 4.83, "HISS": 5.46, "TASK": 4.34, "r²SCAN": 3.89}, {"member": "N", "note": "In HSE06 these two charges are never the lowest together. In HSE06's charge +2 and +1 the passivated vacancy has moved or spread, by the test that the bare one has. Such a charge's energies and levels include that rearrangement. With the passivant: In HSE06 these atoms have left their sites in the clean stack, by up to 2.6 Å: in charge +5, +4, +2 and +1, N261 and O131; in charge +3, N261. The energies and levels of such a charge include that rearrangement. With the passivant: In charge 0 the atoms ended in different forms in HSE06 and r²SCAN, so part of their difference is one of structure. ", "HSE06": 2.7, "HISS": 3.17, "TASK": 1.26, "r²SCAN": 1.56}], "agreement": {"margin": 0.05, "HISS against HSE06": {"on_each_member's_sign": {"agree": 2, "disagree": 0}, "on_each_pair's_order": {"agree": 1, "disagree": 0}, "mean_difference": 0.55, "mean_absolute_difference_as_percent_of_the_mean_size": 14.6, "mean_absolute_difference_in_changes_between_members_as_percent_of_their_mean_size": 7.5}, "TASK against HSE06": {"on_each_member's_sign": {"agree": 2, "disagree": 0}, "on_each_pair's_order": {"agree": 1, "disagree": 0}, "mean_difference": -0.965, "mean_absolute_difference_as_percent_of_the_mean_size": 25.6, "mean_absolute_difference_in_changes_between_members_as_percent_of_their_mean_size": 44.6}, "r²SCAN against HSE06": {"on_each_member's_sign": {"agree": 2, "disagree": 0}, "on_each_pair's_order": {"agree": 1, "disagree": 0}, "mean_difference": -1.04, "mean_absolute_difference_as_percent_of_the_mean_size": 27.6, "mean_absolute_difference_in_changes_between_members_as_percent_of_their_mean_size": 9.4}}}, {"quantity": "the level +4/+2 with the passivant, in eV over the valence edge of amorphous InGa₃Zn₂O₈", "methods_and_checks": ["Plane-wave PAW DFT, with waves that fade out about a cutoff of 510 eV and end at 561, the one k-point (¼, ¼, ¼) and 0.01 eV of Gaussian smearing. The meta-GGA r²SCAN and the screened hybrid HSE06 each relaxed all the atoms, at a fixed lattice. The learned potential PET-MAD proposed the forms. Each defect is in its lowest held charge, and a group such as OH is whole unless a note says otherwise. A layer's band edges are calculated apart, in the same functional on a k-mesh, and lined up by the potential at its inner atoms. They are the bulk material's, and lack a thin layer's confinement, though a monolayer's are those of the lone sheet. A crystal's have r²SCAN's shift from spin–orbit coupling, which nothing else has, and a glass's lie in the tails of its bands. Against 10 measured activation energies of H₂'s reaction with dangling bonds and of the H's loss, with zero-point terms, HSE06 was 0.35 eV off on average (16% of their size). That missed our marks, but beat predicting no change between like cases. The others' mean misses were: HISS 0.36 eV (17%), r²SCAN 0.39 eV (18%). At the Si and Ge of a channel, its barriers counted from H₂ in the gas were on average 0.33 eV too low (21%), and its energies to free an H atom 0.48 eV too high (18%). Some of the measured barriers count from H₂ dissolved in the oxide, which could move that first error by 0.1 eV (6%) either way. Those are all in Si, SiGe, SiC or SiO₂, and no other material's, passivant's or step's energy was checked. r²SCAN's anharmonic X–H stretches were on average 2.6% from 12 measured ones, some of them on free surfaces. That failed our check, as it did no better between like cases than predicting no change. Against 10 measured levels of dangling bonds at Si and SiC under SiO₂, HSE06 was 0.58 eV off on average (28% of the gap). That failed our check, as it did no better between like cases than predicting no change. On Si its +1/0 levels were on average 0.31 eV too low (28%), and its 0/−1 levels 0.13 eV too high (12%). On SiC those of a C adatom over a second-layer C, which may not be the measured centre, were 2.01 eV too high (62%). Against 46 measured levels of main-group defects in bulk crystals, placed in the middle of such stacks' channels, HSE06 gave a value for 43, and was 0.13 eV off on average (7% of the gap). That missed our marks, but beat predicting no change between like cases. Against 24 measured levels of transition metals placed likewise, HSE06 was 0.18 eV off on average (13% of the gap). That passed our check. Against 9 measured levels in insulators, which are less surely assigned, HSE06 gave a value for 7, and was 0.54 eV off on average (8% of the insulator's calculated gap), mostly too low. That missed our marks, but beat predicting no change between like cases. Against 36 measured valence offsets at insulators, HSE06 was 0.73 eV off on average (36% of their size), mostly too low. That missed our marks, but beat predicting no change between like cases. HSE06's isotropic hyperfine couplings were a median of 22% from 9 measured ones. That missed our marks, but beat predicting no change between like cases."], "members": [{"member": "2 H", "note": "In HSE06's charge +4 the passivant has left the vacancy's neighbours, and bonds only to O131 and O248. That charge's energies and levels are those of the open vacancy with the passivant beside it. In HSE06's charge +3 the passivant has left the vacancy's neighbours, and bonds only to O131 and O202. That charge's energies and levels are those of the open vacancy with the passivant beside it.", "HSE06": 3.18, "HISS": 3.72, "TASK": 2.37, "r²SCAN": 2.26}, {"member": "N", "note": "In HSE06's charge +2 and +1 the passivated vacancy has moved or spread, by the test that the bare one has. Such a charge's energies and levels include that rearrangement. With the passivant: In HSE06 these atoms have left their sites in the clean stack, by up to 2.6 Å: in charge +5, +4, +2 and +1, N261 and O131; in charge +3, N261. The energies and levels of such a charge include that rearrangement. With the passivant: In charge 0 the atoms ended in different forms in HSE06 and r²SCAN, so part of their difference is one of structure. ", "HSE06": 2.41, "HISS": 2.93, "TASK": 1.44, "r²SCAN": 1.41}], "agreement": {"margin": 0.05, "HISS against HSE06": {"on_each_member's_sign": {"agree": 2, "disagree": 0}, "on_each_pair's_order": {"agree": 1, "disagree": 0}, "mean_difference": 0.53, "mean_absolute_difference_as_percent_of_the_mean_size": 19.0, "mean_absolute_difference_in_changes_between_members_as_percent_of_their_mean_size": 2.6}, "TASK against HSE06": {"on_each_member's_sign": {"agree": 2, "disagree": 0}, "on_each_pair's_order": {"agree": 1, "disagree": 0}, "mean_difference": -0.89, "mean_absolute_difference_as_percent_of_the_mean_size": 31.8, "mean_absolute_difference_in_changes_between_members_as_percent_of_their_mean_size": 20.8}, "r²SCAN against HSE06": {"on_each_member's_sign": {"agree": 2, "disagree": 0}, "on_each_pair's_order": {"agree": 1, "disagree": 0}, "mean_difference": -0.96, "mean_absolute_difference_as_percent_of_the_mean_size": 34.3, "mean_absolute_difference_in_changes_between_members_as_percent_of_their_mean_size": 10.4}}}, {"quantity": "the level +3/+2 with the passivant, in eV over the valence edge of amorphous InGa₃Zn₂O₈", "methods_and_checks": ["Plane-wave PAW DFT, with waves that fade out about a cutoff of 510 eV and end at 561, the one k-point (¼, ¼, ¼) and 0.01 eV of Gaussian smearing. The meta-GGA r²SCAN and the screened hybrid HSE06 each relaxed all the atoms, at a fixed lattice. The learned potential PET-MAD proposed the forms. Each defect is in its lowest held charge, and a group such as OH is whole unless a note says otherwise. A layer's band edges are calculated apart, in the same functional on a k-mesh, and lined up by the potential at its inner atoms. They are the bulk material's, and lack a thin layer's confinement, though a monolayer's are those of the lone sheet. A crystal's have r²SCAN's shift from spin–orbit coupling, which nothing else has, and a glass's lie in the tails of its bands. Against 10 measured activation energies of H₂'s reaction with dangling bonds and of the H's loss, with zero-point terms, HSE06 was 0.35 eV off on average (16% of their size). That missed our marks, but beat predicting no change between like cases. The others' mean misses were: HISS 0.36 eV (17%), r²SCAN 0.39 eV (18%). At the Si and Ge of a channel, its barriers counted from H₂ in the gas were on average 0.33 eV too low (21%), and its energies to free an H atom 0.48 eV too high (18%). Some of the measured barriers count from H₂ dissolved in the oxide, which could move that first error by 0.1 eV (6%) either way. Those are all in Si, SiGe, SiC or SiO₂, and no other material's, passivant's or step's energy was checked. r²SCAN's anharmonic X–H stretches were on average 2.6% from 12 measured ones, some of them on free surfaces. That failed our check, as it did no better between like cases than predicting no change. Against 10 measured levels of dangling bonds at Si and SiC under SiO₂, HSE06 was 0.58 eV off on average (28% of the gap). That failed our check, as it did no better between like cases than predicting no change. On Si its +1/0 levels were on average 0.31 eV too low (28%), and its 0/−1 levels 0.13 eV too high (12%). On SiC those of a C adatom over a second-layer C, which may not be the measured centre, were 2.01 eV too high (62%). Against 46 measured levels of main-group defects in bulk crystals, placed in the middle of such stacks' channels, HSE06 gave a value for 43, and was 0.13 eV off on average (7% of the gap). That missed our marks, but beat predicting no change between like cases. Against 24 measured levels of transition metals placed likewise, HSE06 was 0.18 eV off on average (13% of the gap). That passed our check. Against 9 measured levels in insulators, which are less surely assigned, HSE06 gave a value for 7, and was 0.54 eV off on average (8% of the insulator's calculated gap), mostly too low. That missed our marks, but beat predicting no change between like cases. Against 36 measured valence offsets at insulators, HSE06 was 0.73 eV off on average (36% of their size), mostly too low. That missed our marks, but beat predicting no change between like cases. HSE06's isotropic hyperfine couplings were a median of 22% from 9 measured ones. That missed our marks, but beat predicting no change between like cases."], "members": [{"member": "2 H", "note": "In HSE06 these two charges are never the lowest together. In HSE06's charge +4 the passivant has left the vacancy's neighbours, and bonds only to O131 and O248. That charge's energies and levels are those of the open vacancy with the passivant beside it. In HSE06's charge +3 the passivant has left the vacancy's neighbours, and bonds only to O131 and O202. That charge's energies and levels are those of the open vacancy with the passivant beside it.", "HSE06": 1.54, "HISS": 1.99, "TASK": 0.4, "r²SCAN": 0.63}, {"member": "N", "note": "In HSE06 these two charges are never the lowest together. In HSE06's charge +2 and +1 the passivated vacancy has moved or spread, by the test that the bare one has. Such a charge's energies and levels include that rearrangement. With the passivant: In HSE06 these atoms have left their sites in the clean stack, by up to 2.6 Å: in charge +5, +4, +2 and +1, N261 and O131; in charge +3, N261. The energies and levels of such a charge include that rearrangement. With the passivant: In charge 0 the atoms ended in different forms in HSE06 and r²SCAN, so part of their difference is one of structure. ", "HSE06": 2.12, "HISS": 2.7, "TASK": 1.62, "r²SCAN": 1.26}], "agreement": {"margin": 0.05, "HISS against HSE06": {"on_each_member's_sign": {"agree": 2, "disagree": 0}, "on_each_pair's_order": {"agree": 1, "disagree": 0}, "mean_difference": 0.515, "mean_absolute_difference_as_percent_of_the_mean_size": 28.1, "mean_absolute_difference_in_changes_between_members_as_percent_of_their_mean_size": 22.4}, "TASK against HSE06": {"on_each_member's_sign": {"agree": 2, "disagree": 0}, "on_each_pair's_order": {"agree": 1, "disagree": 0}, "mean_difference": -0.82, "mean_absolute_difference_as_percent_of_the_mean_size": 44.8, "mean_absolute_difference_in_changes_between_members_as_percent_of_their_mean_size": 110.3}, "r²SCAN against HSE06": {"on_each_member's_sign": {"agree": 2, "disagree": 0}, "on_each_pair's_order": {"agree": 1, "disagree": 0}, "mean_difference": -0.885, "mean_absolute_difference_as_percent_of_the_mean_size": 48.4, "mean_absolute_difference_in_changes_between_members_as_percent_of_their_mean_size": 8.6}}}]}